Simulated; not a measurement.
{"formula": "Mg2HgZnSe4", "space_group": "I-42m", "property": "point defect", "of": {"defect": "Li on Hg's site"}, "method": {"name": "r²SCAN+rVV10 supercell at one k-point, searched from several starting structures in PBEsol, corrected for its size, and set against HSE06's band edges", "program": "VASP 6.6.1, with our DFT code for the band edges and the permittivity, and pydefect 0.10.1 for the correction", "known_error": "Twenty-four acceptors' levels were 0.26 eV from measured ones on average, and mostly too deep, and localised holes were up to 0.8 eV too deep; formation energies were 0.5 eV off for Schottky and Frenkel pairs, nearly all in halides, and a like calculation of neutral oxygen vacancies was 0.8 eV off."}, "notes": ["Charges from +1 to −1 were calculated, in a supercell of 48 atoms whose images lie 11.1 Å apart. There, at one mean-value k-point, away from Γ, VASP relaxed ten defect structures with PBEsol, and then, with r²SCAN+rVV10, the best at each charge that the defect held. A relaxation stops, often at its first step in the second functional, once it is predicted to gain under 4 meV more in the first or 8 meV in the second, and that gain is counted. One that runs out of steps may have up to 50 meV left. The size correction (after Kumagai and Oba) uses a static permittivity of 9.8 to 10.1 by axis.", "Only the nearest neighbours are listed, so longer bonds may be left out.", "The remaining notes are on the crystal's structure and ground state.", "The gap in r²SCAN+rVV10 is typically 20 to 30% too narrow, by our tests.", "With spin–orbit coupling a gap in r²SCAN+rVV10 is usually too narrow, so it needn't be nearer the real one than the gap without."], "caution": "Some of these results are doubtful; see the notes after them.", "values": {"host_band_gap_eV": 2.13, "stable_charges": [0, -1], "further_charges_may_be_stable": true, "transition_levels": [{"charges": "0/-1", "above_valence_band_eV": 0.4, "below_conduction_band_eV": 1.73, "kind": "hole localised at the defect"}], "formation_energy_with_fermi_level_at_valence_band_top_eV": {"+1": 1.42, "0": 1.0, "-1": 1.41}, "formation_energy_with_fermi_level_in_mid_gap_eV": 0.34, "growth_for_these_energies": {"favours_the_defect": "most", "chemical_potentials_from_elements_at_0_K_eV": {"Li": -2.1, "Hg": -0.44}, "in_equilibrium_with": ["the phases into which the crystal would decompose, in its place", "solid HgSe from the Materials Project", "solid MgSe from the Materials Project", "solid Li₂Se from the Materials Project", "solid MgSe₂ from the Materials Project"]}, "unpaired_electrons": {"0": 1, "-1": 0}, "capture_of_a_carrier": {"charge_before": 0, "captures": "electron", "zero_phonon_line_eV": 1.73, "relaxation_energy_eV": 0.62, "mean_phonon_energy_meV": 24, "huang_rhys_factor": 26.0, "classical_barrier_to_nonradiative_capture_eV": 0.5, "emission_peak_if_radiative_eV": 1.11, "emission_width_at_300_K_eV": 0.44}}, "structure": {"cell": {"a": 5.936, "c": 11.681}, "sites": [["Mg", "4d", 0, 0.5, 0.25], ["Hg", "2a", 0, 0, 0], ["Zn", "2b", 0, 0, 0.5], ["Se", "8i", 0.2338, 0.2338, 0.3747]], "relaxed_in": "r²SCAN+rVV10", "starting_structure": "a calculated one from the Alexandria database"}, "ground_state": {"method": "r²SCAN+rVV10", "program": "our DFT code", "energy_above_hull_meV_per_atom": 29, "magnetic_order": "none"}, "notes_on_the_results": {"notes": ["Aligned by the mean electrostatic potential, HSE06's valence-band top lies 0.31 eV below r²SCAN+rVV10's, and its conduction-band bottom 0.21 eV above r²SCAN+rVV10's, whose gap is 1.61 eV with the supercell's settings. These values leave out spin–orbit coupling, which narrows the ground state's gap by 0.11 eV. Unless it is said below, a deep level stays put while those edges move, so its depth changes by that edge's shift.", "At the level (0/−1) the hole is localised on a single Se (one with 1 Li, 2 Mg and 1 Zn neighbours). Its energy is taken from the orbital that it empties, in the distorted cell with that orbital filled, since r²SCAN would spread it out, and moves with the valence-band top from r²SCAN to HSE06. It isn't known whether the defect can turn positive, since no starting structure put a second hole into the first one's distortion.", "At a charge of −1, it has 4 Se at 2.56 Å, where Hg had 4 Se at 2.67 Å. At a charge of 0 the defect has the localised hole. 65% of its orbital is on one Se, with 9% on another Se nearby. The first Se's bond to Zn, of 2.42 Å, lengthens by 0.07 Å, its 2 bonds to Mg, of 2.52 Å, lengthen by 0.09 Å, and its bond to Li, of 2.56 Å, lengthens by 0.67 Å. The Se moves 0.41 Å relative to those neighbours.", "At a charge of +1 it or the atoms near it can rearrange, but the best such structure that was found misses being stable by 0.42 eV where it comes nearest: it has 4 Se at 2.42 to 2.59 Å, where Hg had 4 Se at 2.67 Å, and lies 0.5 Å off the site, and 2 Se atoms have moved 0.9 to 1.0 Å off their sites, and two Se have formed a bond of 2.44 Å.", "These energies put the crystal 29 meV per atom above its competing phases of other formulas, which is within the functional's error, so it is taken as level with them, which narrows the chemical potentials' range or fixes them.", "At a charge of 0 the defect can capture an electron from the conduction-band bottom, which frees 1.73 eV. The atoms then move, by 4.3 amu^½ Å in mass-weighted distance, and give 0.62 eV to phonons, so the emission peaks at 1.11 eV. Of that relaxation, 0.12 eV is the correction for the cell's size, mostly for the ions' polarisation beyond it. The motion and its forces are only those within the cell. By the forces that set off that motion, the phonons' mean energy is 24 meV, and so the Huang–Rhys factor is 26. That makes the band 0.29 eV wide at half its height in the cold, and 0.44 eV at 300 K. The two states' parabolas cross 0.50 eV up, which is the classical barrier to capture without light. Any error in HSE06's gap passes into these energies. Stiff modes rule the phonons' mean energy, so the Huang–Rhys factor is a lower bound. In our tests in GaN, this method's emission peaks were 0.15 to 0.9 eV too low.", "With the Fermi level less than 0.73 eV below the conduction-band bottom its energy is below zero, so it would form until it had pushed the Fermi level back."]}, "run_times": {"this_property": ["Our DFT code, r²SCAN single point, 2 runs (8 atoms): 8 s (75 k-points) and 9 s (200 k-points) on 4 vCPUs (Intel Xeon 6975P-C).", "Our DFT code, r²SCAN single point with band energies, 3 runs (8 atoms): from 9 s (75 k-points, bands at 3 k-points) to 15 s (75 k-points, bands at 49 k-points) on 4 vCPUs, summing to 33 s.", "Our DFT code, HSE06 single point (8 atoms, 75 k-points): 30 s on 16 vCPUs (AMD EPYC).", "Our DFT code, r²SCAN DFPT Γ-point phonons, permittivity and Born charges with their ground state (8 atoms, 75 k-points, 7×7×7 k-mesh for the density and further k-points of its own for the field's response): 88 s on 4 vCPUs (AMD EPYC 9R45).", "pydefect, finite-size charge corrections, 15 runs: 2 to 3 s each on 4 vCPUs, summing to 36 s.", "Its runs, timed or not, include those on the perfect crystal, and any on an element, but not those behind its hull of competing phases."]}}